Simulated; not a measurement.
{"material": "amorphous Si₀.₈Zr₀.₂O₂ on 4H-SiC", "family": "amorphous insulators on GaN and silicon carbide", "design": {"channel": "4H-SiC", "host": "Si", "guest": "Zr", "share": 0.2, "nitrogen": 0}, "what": "one periodic stack of amorphous Si₀.₈Zr₀.₂O₂ and 4H-SiC(0001), with two interfaces", "formula": "Zr7C120H24O82Si148", "method": "Quenched from the melt with the learned potential PET-MAD, and partly relaxed in r²SCAN with the channel's inner planes held. The barriers use this stack's line-up, HSE06 edges for the channel, and dielectric-dependent PBE0 edges for the vibrating glass. The channel is two mirrored halves, whose backs are capped with hydrogen and face each other across a gap.", "check_against_measurements": {"summary": "Barriers for holes were compared with 18 photoemission values from three groups, mostly of simple oxides on GaN. A change of insulator within one group's values was 0.63 eV off, against 1.03 eV for predicting no change, but among the metal oxides alone it was hardly better than predicting no change. Barriers for electrons failed the same check (1.6 eV off, no better than no change), and oxynitrides, the interface's own dipole and the other properties are unchecked.", "properties": {"barrier for holes": {"bar": "missed, with an error in a change of 0.63 eV, where 0.5 was allowed and predicting no change gives 1.03", "least_change_taken_as_resolved": "0.65 eV"}}, "failed": {"barrier for electrons": "an error in a change of 1.63 eV, against a bar of 0.50 and 1.60 for predicting no change"}}, "known_limit": "Against 12 measured cases on GaN and SiC, ten of this method's conduction edges were within about 0.8 eV, as often high as low. MgO's was about 3 eV too low, and that of an oxide of Al and Ti 1.5 eV too high. So a change in the barrier for electrons between insulators was no better than predicting none.", "caveats": ["By our own rule, a cell is partly crystallised if its cations' strongest Bragg peak is over half a perfect crystal's. Glassy ones have 0.15 to 0.4 of it, and some lie between.", "The hybrid's gaps of these glasses can miss those of real films by about 2 eV either way. Silica's is 9.9 eV against a measured 8.9 (Afanas'ev and Stesmans, 2000), and MgO's barriers on GaN are 2.3 eV for holes and 0.1 for electrons, against a measured 1.2 and 2.8 (Supardan and colleagues, 2019)."], "against_photoemission": "This very pair wasn't compared. In the check's SiO₂ on 4H-SiC, the insulator's conduction edge over the channel's valence edge is 0.13 eV above one group's measured value, and the barrier for holes is 0.88 eV above one group's measured value. This design may miss by another amount.", "quench_ps": 13.8, "partly_crystallised": false, "strongest_bragg_peak_of_the_cations": 0.206, "barriers_ev": {"electrons": 2.718, "holes": 3.126}, "r2scan_gap_at_one_k_point_ev": 2.71, "largest_force_left_ev_angstrom": 0.107, "structure_from_learned_potential": {"lattice_angstrom": [[9.228, 5.328, 0.0], [-9.228, 5.328, 0.0], [0.0, 0.0, 45.473]], "sites_fractional": [["Si", 0.9989, 0.5024, 0.6012], ["Si", 0.1594, 0.8317, 0.6022], ["Si", 0.0074, 0.0108, 0.6038], ["Si", 0.1682, 0.3376, 0.6013], ["Si", 0.3258, 0.6628, 0.6027], ["Si", 0.3344, 0.1718, 0.6011], ["Si", 0.5013, 0.509, 0.6037], ["Si", 0.6768, 0.8393, 0.6026], ["Si", 0.4921, 0.998, 0.6061], ["Si", 0.6667, 0.336, 0.602], ["Si", 0.8324, 0.6661, 0.6021], ["Si", 0.8309, 0.1697, 0.6045], ["C", 0.1638, 0.6687, 0.5879], ["C", 0.3304, 0.9997, 0.5896], ["C", 0.1686, 0.1714, 0.5877], ["C", 0.3346, 0.5028, 0.5881], ["C", 0.5005, 0.8343, 0.5919], ["C", 0.5019, 0.3398, 0.5895], ["C", 0.6684, 0.6697, 0.5887], ["C", 0.8391, 0.0087, 0.5894], ["C", 0.6611, 0.1644, 0.5906], ["C", 0.8329, 0.5009, 0.5874], ["C", 0.9964, 0.8376, 0.5893], ["C", 0.9978, 0.3348, 0.5892], ["Si", 0.1659, 0.6668, 0.5469], ["Si", 0.3331, 0.9996, 0.5476], ["Si", 0.1666, 0.1671, 0.5468], ["Si", 0.3339, 0.5005, 0.5471], ["Si", 0.5002, 0.8339, 0.5485], ["Si", 0.5005, 0.3351, 0.5475], ["Si", 0.6668, 0.6669, 0.5473], ["Si", 0.8349, 0.0021, 0.5477], ["Si", 0.6653, 0.1655, 0.5481], ["Si", 0.8333, 0.5001, 0.5467], ["Si", 0.9991, 0.8343, 0.5475], ["Si", 0.9991, 0.3331, 0.5474], ["C", 0.1667, 0.5, 0.5336], ["C", 0.3333, 0.8333, 0.5336], ["C", 0.1667, 1.0, 0.5336], ["C", 0.3333, 0.3333, 0.5336], ["C", 0.5, 0.6667, 0.5336], ["C", 0.5, 0.1667, 0.5336], ["C", 0.6667, 0.5, 0.5336], ["C", 0.8333, 0.8333, 0.5336], ["C", 0.6667, 1.0, 0.5336], ["C", 0.8333, 0.3333, 0.5336], ["C", 0.0, 0.6667, 0.5336], ["C", 0.0, 0.1667, 0.5336], ["Si", 0.1667, 0.5, 0.4919], ["Si", 0.3333, 0.8333, 0.4919], ["Si", 0.1667, 1.0, 0.4919], ["Si", 0.3333, 0.3333, 0.4919], ["Si", 0.5, 0.6667, 0.4919], ["Si", 0.5, 0.1667, 0.4919], ["Si", 0.6667, 0.5, 0.4919], ["Si", 0.8333, 0.8333, 0.4919], ["Si", 0.6667, 1.0, 0.4919], ["Si", 0.8333, 0.3333, 0.4919], ["Si", 0.0, 0.6667, 0.4919], ["Si", 0.0, 0.1667, 0.4919], ["C", 0.1667, 0.6667, 0.478], ["C", 0.3333, 0.0, 0.478], ["C", 0.1667, 0.1667, 0.478], ["C", 0.3333, 0.5, 0.478], ["C", 0.5, 0.8333, 0.478], ["C", 0.5, 0.3333, 0.478], ["C", 0.6667, 0.6667, 0.478], ["C", 0.8333, 0.0, 0.478], ["C", 0.6667, 0.1667, 0.478], ["C", 0.8333, 0.5, 0.478], ["C", 0.0, 0.8333, 0.478], ["C", 0.0, 0.3333, 0.478], ["Si", 0.1667, 0.6667, 0.4365], ["Si", 0.3333, 0.0, 0.4365], ["Si", 0.1667, 0.1667, 0.4365], ["Si", 0.3333, 0.5, 0.4365], ["Si", 0.5, 0.8333, 0.4365], ["Si", 0.5, 0.3333, 0.4365], ["Si", 0.6667, 0.6667, 0.4365], ["Si", 0.8333, 0.0, 0.4365], ["Si", 0.6667, 0.1667, 0.4365], ["Si", 0.8333, 0.5, 0.4365], ["Si", 0.0, 0.8333, 0.4365], ["Si", 0.0, 0.3333, 0.4365], ["C", 1.0, 0.5, 0.4228], ["C", 0.1667, 0.8333, 0.4228], ["C", 0.0, 0.0, 0.4228], ["C", 0.1667, 0.3333, 0.4228], ["C", 0.3333, 0.6667, 0.4228], ["C", 0.3333, 0.1667, 0.4228], ["C", 0.5, 0.5, 0.4228], ["C", 0.6667, 0.8333, 0.4228], ["C", 0.5, 1.0, 0.4228], ["C", 0.6667, 0.3333, 0.4228], ["C", 0.8333, 0.6667, 0.4228], ["C", 0.8333, 0.1667, 0.4228], ["Si", 1.0, 0.5, 0.3812], ["Si", 0.1667, 0.8333, 0.3812], ["Si", 0.0, 0.0, 0.3812], ["Si", 0.1667, 0.3333, 0.3812], ["Si", 0.3333, 0.6667, 0.3812], ["Si", 0.3333, 0.1667, 0.3812], ["Si", 0.5, 0.5, 0.3812], ["Si", 0.6667, 0.8333, 0.3812], ["Si", 0.5, 1.0, 0.3812], ["Si", 0.6667, 0.3333, 0.3812], ["Si", 0.8333, 0.6667, 0.3812], ["Si", 0.8333, 0.1667, 0.3812], ["C", 0.1667, 0.6667, 0.3673], ["C", 0.3333, 0.0, 0.3673], ["C", 0.1667, 0.1667, 0.3673], ["C", 0.3333, 0.5, 0.3673], ["C", 0.5, 0.8333, 0.3673], ["C", 0.5, 0.3333, 0.3673], ["C", 0.6667, 0.6667, 0.3673], ["C", 0.8333, 0.0, 0.3673], ["C", 0.6667, 0.1667, 0.3673], ["C", 0.8333, 0.5, 0.3673], ["C", 0.0, 0.8333, 0.3673], ["C", 0.0, 0.3333, 0.3673], ["H", 0.1667, 0.6667, 0.3438], ["H", 0.3333, 0.0, 0.3438], ["H", 0.1667, 0.1667, 0.3438], ["H", 0.3333, 0.5, 0.3438], ["H", 0.5, 0.8333, 0.3438], ["H", 0.5, 0.3333, 0.3438], ["H", 0.6667, 0.6667, 0.3438], ["H", 0.8333, 0.0, 0.3438], ["H", 0.6667, 0.1667, 0.3438], ["H", 0.8333, 0.5, 0.3438], ["H", 0.0, 0.8333, 0.3438], ["H", 0.0, 0.3333, 0.3438], ["Si", 0.9973, 0.4938, 0.0014], ["Si", 0.1711, 0.8315, 0.9988], ["Si", 0.0006, 0.0012, 0.9993], ["Si", 0.1671, 0.3348, 0.0016], ["Si", 0.3326, 0.6651, 0.0008], ["Si", 0.3385, 0.1732, 0.9994], ["Si", 0.5026, 0.5015, 0.0013], ["Si", 0.6689, 0.8363, 0.0009], ["Si", 0.5085, 0.0046, 0.9973], ["Si", 0.6644, 0.3369, 0.9996], ["Si", 0.8355, 0.6713, 0.9997], ["Si", 0.8347, 0.1662, 0.0022], ["C", 0.1646, 0.6637, 0.0139], ["C", 0.3374, 0.0017, 0.0113], ["C", 0.1687, 0.1675, 0.0132], ["C", 0.3351, 0.5011, 0.0142], ["C", 0.4999, 0.8353, 0.0131], ["C", 0.5015, 0.3352, 0.0154], ["C", 0.6693, 0.6691, 0.0141], ["C", 0.8352, 0.0009, 0.015], ["C", 0.6681, 0.1702, 0.0132], ["C", 0.8339, 0.5021, 0.0129], ["C", 0.005, 0.835, 0.0129], ["C", 0.0005, 0.3329, 0.0159], ["Si", 0.166, 0.6662, 0.0555], ["Si", 0.3343, 0.0003, 0.0543], ["Si", 0.167, 0.1666, 0.0551], ["Si", 0.3337, 0.5002, 0.0557], ["Si", 0.4999, 0.8342, 0.055], ["Si", 0.5002, 0.3334, 0.0559], ["Si", 0.6674, 0.6671, 0.0555], ["Si", 0.8339, 0.0001, 0.0558], ["Si", 0.6661, 0.167, 0.0551], ["Si", 0.8332, 0.5004, 0.0552], ["Si", 0.0011, 0.8337, 0.0549], ["Si", 0.0001, 0.3334, 0.0565], ["C", 0.1667, 0.5, 0.0691], ["C", 0.3333, 0.8333, 0.0691], ["C", 0.1667, 1.0, 0.0691], ["C", 0.3333, 0.3333, 0.0691], ["C", 0.5, 0.6667, 0.0691], ["C", 0.5, 0.1667, 0.0691], ["C", 0.6667, 0.5, 0.0691], ["C", 0.8333, 0.8333, 0.0691], ["C", 0.6667, 1.0, 0.0691], ["C", 0.8333, 0.3333, 0.0691], ["C", 0.0, 0.6667, 0.0691], ["C", 0.0, 0.1667, 0.0691], ["Si", 0.1667, 0.5, 0.1107], ["Si", 0.3333, 0.8333, 0.1107], ["Si", 0.1667, 1.0, 0.1107], ["Si", 0.3333, 0.3333, 0.1107], ["Si", 0.5, 0.6667, 0.1107], ["Si", 0.5, 0.1667, 0.1107], ["Si", 0.6667, 0.5, 0.1107], ["Si", 0.8333, 0.8333, 0.1107], ["Si", 0.6667, 1.0, 0.1107], ["Si", 0.8333, 0.3333, 0.1107], ["Si", 0.0, 0.6667, 0.1107], ["Si", 0.0, 0.1667, 0.1107], ["C", 0.1667, 0.6667, 0.1246], ["C", 0.3333, 0.0, 0.1246], ["C", 0.1667, 0.1667, 0.1246], ["C", 0.3333, 0.5, 0.1246], ["C", 0.5, 0.8333, 0.1246], ["C", 0.5, 0.3333, 0.1246], ["C", 0.6667, 0.6667, 0.1246], ["C", 0.8333, 0.0, 0.1246], ["C", 0.6667, 0.1667, 0.1246], ["C", 0.8333, 0.5, 0.1246], ["C", 0.0, 0.8333, 0.1246], ["C", 0.0, 0.3333, 0.1246], ["Si", 0.1667, 0.6667, 0.1661], ["Si", 0.3333, 0.0, 0.1661], ["Si", 0.1667, 0.1667, 0.1661], ["Si", 0.3333, 0.5, 0.1661], ["Si", 0.5, 0.8333, 0.1661], ["Si", 0.5, 0.3333, 0.1661], ["Si", 0.6667, 0.6667, 0.1661], ["Si", 0.8333, 0.0, 0.1661], ["Si", 0.6667, 0.1667, 0.1661], ["Si", 0.8333, 0.5, 0.1661], ["Si", 0.0, 0.8333, 0.1661], ["Si", 0.0, 0.3333, 0.1661], ["C", 1.0, 0.5, 0.1798], ["C", 0.1667, 0.8333, 0.1798], ["C", 0.0, 0.0, 0.1798], ["C", 0.1667, 0.3333, 0.1798], ["C", 0.3333, 0.6667, 0.1798], ["C", 0.3333, 0.1667, 0.1798], ["C", 0.5, 0.5, 0.1798], ["C", 0.6667, 0.8333, 0.1798], ["C", 0.5, 1.0, 0.1798], ["C", 0.6667, 0.3333, 0.1798], ["C", 0.8333, 0.6667, 0.1798], ["C", 0.8333, 0.1667, 0.1798], ["Si", 1.0, 0.5, 0.2215], ["Si", 0.1667, 0.8333, 0.2215], ["Si", 0.0, 0.0, 0.2215], ["Si", 0.1667, 0.3333, 0.2215], ["Si", 0.3333, 0.6667, 0.2215], ["Si", 0.3333, 0.1667, 0.2215], ["Si", 0.5, 0.5, 0.2215], ["Si", 0.6667, 0.8333, 0.2215], ["Si", 0.5, 1.0, 0.2215], ["Si", 0.6667, 0.3333, 0.2215], ["Si", 0.8333, 0.6667, 0.2215], ["Si", 0.8333, 0.1667, 0.2215], ["C", 0.1667, 0.6667, 0.2354], ["C", 0.3333, 0.0, 0.2354], ["C", 0.1667, 0.1667, 0.2354], ["C", 0.3333, 0.5, 0.2354], ["C", 0.5, 0.8333, 0.2354], ["C", 0.5, 0.3333, 0.2354], ["C", 0.6667, 0.6667, 0.2354], ["C", 0.8333, 0.0, 0.2354], ["C", 0.6667, 0.1667, 0.2354], ["C", 0.8333, 0.5, 0.2354], ["C", 0.0, 0.8333, 0.2354], ["C", 0.0, 0.3333, 0.2354], ["H", 0.1667, 0.6667, 0.2589], ["H", 0.3333, 0.0, 0.2589], ["H", 0.1667, 0.1667, 0.2589], ["H", 0.3333, 0.5, 0.2589], ["H", 0.5, 0.8333, 0.2589], ["H", 0.5, 0.3333, 0.2589], ["H", 0.6667, 0.6667, 0.2589], ["H", 0.8333, 0.0, 0.2589], ["H", 0.6667, 0.1667, 0.2589], ["H", 0.8333, 0.5, 0.2589], ["H", 0.0, 0.8333, 0.2589], ["H", 0.0, 0.3333, 0.2589], ["Zr", 0.7578, 0.6764, 0.7681], ["O", 0.8252, 0.4555, 0.9058], ["O", 0.4989, 0.368, 0.9148], ["O", 0.5261, 0.8217, 0.6698], ["Si", 0.2465, 0.8671, 0.7902], ["Si", 0.109, 0.3858, 0.7965], ["O", 0.0226, 0.4599, 0.8716], ["O", 0.5354, 0.0167, 0.9614], ["Zr", 0.3559, 0.1781, 0.8912], ["O", 0.1681, 0.3424, 0.6369], ["O", 0.4502, 0.0934, 0.9142], ["O", 0.1363, 0.7515, 0.766], ["O", 0.2412, 0.2445, 0.6834], ["O", 0.9938, 0.3081, 0.6852], ["Si", 0.0621, 0.1946, 0.899], ["O", 0.3026, 0.5205, 0.8785], ["O", 0.1029, 0.4886, 0.7715], ["O", 0.5798, 0.6914, 0.774], ["O", 0.0431, 0.0395, 0.6399], ["Si", 0.5199, 0.0, 0.9251], ["O", 0.1452, 0.3398, 0.9661], ["O", 0.981, 0.4614, 0.9641], ["O", 0.7161, 0.2082, 0.6929], ["O", 0.9221, 0.8675, 0.7654], ["O", 0.5362, 0.0483, 0.8535], ["O", 0.2339, 0.348, 0.7874], ["O", 0.1747, 0.4744, 0.8266], ["Si", 0.8295, 0.495, 0.6511], ["O", 0.2019, 0.9981, 0.6794], ["Si", 0.5819, 0.2094, 0.8414], ["Si", 1.0, 0.9048, 0.8821], ["O", 0.888, 0.8285, 0.8554], ["O", 0.0037, 0.7484, 0.693], ["O", 0.316, 0.6572, 0.9651], ["Zr", 0.5208, 0.6363, 0.8798], ["O", 0.6042, 0.2133, 0.8061], ["O", 0.8199, 0.1692, 0.6404], ["Si", 0.9948, 0.3149, 0.952], ["O", 0.7405, 0.3143, 0.8553], ["O", 0.6512, 0.714, 0.9132], ["O", 0.6168, 0.1911, 0.7478], ["O", 0.8409, 0.6802, 0.9631], ["O", 0.679, 0.8438, 0.9657], ["O", 0.5286, 0.4393, 0.6907], ["Si", 0.0472, 0.9804, 0.7872], ["Si", 0.5164, 0.5666, 0.6747], ["O", 0.9914, 0.2752, 0.9181], ["O", 0.0685, 0.577, 0.7211], ["Si", 0.2914, 0.2688, 0.766], ["O", 0.945, 0.2518, 0.8021], ["O", 0.8512, 0.1802, 0.9663], ["O", 0.1681, 0.9937, 0.8765], ["O", 0.6868, 0.3543, 0.638], ["O", 0.6671, 0.711, 0.6857], ["O", 0.7988, 0.6441, 0.8078], ["Si", 0.6921, 0.86, 0.6707], ["O", 0.9862, 0.9907, 0.9641], ["Zr", 0.8192, 0.8538, 0.9361], ["Zr", 0.1751, 0.4777, 0.6674], ["Si", 0.5036, 0.3525, 0.9493], ["O", 0.9642, 0.0287, 0.8105], ["Zr", 0.9433, 0.6132, 0.9314], ["O", 0.3982, 0.8303, 0.9211], ["O", 0.3888, 0.0041, 0.774], ["O", 0.8358, 0.4838, 0.6858], ["O", 0.4604, 0.2449, 0.8528], ["O", 0.7992, 0.0136, 0.6861], ["O", 0.6965, 0.9873, 0.7936], ["O", 0.4661, 0.9918, 0.6424], ["O", 0.8303, 0.6384, 0.638], ["Si", 0.8445, 0.0826, 0.8129], ["Si", 0.1699, 0.6318, 0.751], ["O", 0.9541, 0.7879, 0.91], ["Zr", 0.499, 0.8183, 0.78], ["Si", 0.5729, 0.1533, 0.713], ["Si", 0.8365, 0.1793, 0.6766], ["O", 0.4847, 0.9835, 0.7047], ["O", 0.5642, 0.8205, 0.8622], ["Si", 0.8689, 0.4503, 0.8715], ["O", 0.7287, 0.854, 0.6366], ["O", 0.2635, 0.785, 0.6804], ["Si", 0.6417, 0.9929, 0.8665], ["O", 0.8231, 0.5843, 0.7376], ["O", 0.3647, 0.2046, 0.964], ["O", 0.3347, 0.7979, 0.8065], ["O", 0.1809, 0.8091, 0.9624], ["O", 0.1445, 0.9235, 0.8053], ["O", 0.6548, 0.0258, 0.9032], ["O", 0.1305, 0.6344, 0.9206], ["Si", 0.1436, 0.8317, 0.6725], ["O", 0.3317, 0.1793, 0.6366], ["O", 0.5034, 0.4903, 0.9656], ["Si", 0.9299, 0.5975, 0.7116], ["Si", 0.4339, 0.8995, 0.6736], ["O", 0.2845, 0.6346, 0.6368], ["Si", 0.5139, 0.1747, 0.7759], ["Si", 0.1954, 0.1181, 0.6589], ["O", 0.1307, 0.8142, 0.6373], ["Si", 0.3853, 0.3041, 0.7042], ["O", 0.895, 0.5971, 0.8563], ["O", 0.3309, 0.343, 0.7341], ["O", 0.9801, 0.4986, 0.6384], ["O", 0.6484, 0.3505, 0.9637], ["O", 0.087, 0.2593, 0.866], ["O", 0.7929, 0.0712, 0.8476], ["Si", 0.7997, 0.662, 0.8428], ["O", 0.4491, 0.1968, 0.7088], ["O", 0.6341, 0.5831, 0.854], ["O", 0.3447, 0.7123, 0.7483], ["O", 0.2101, 0.2181, 0.9117], ["Si", 0.1516, 0.434, 0.8609], ["O", 0.442, 0.2775, 0.7765], ["O", 0.9444, 0.0135, 0.8991], ["Si", 0.2617, 0.7353, 0.9418], ["O", 0.3632, 0.5456, 0.6864], ["O", 0.1618, 0.103, 0.765], ["O", 0.5093, 0.537, 0.6392]]}, "structure_after_r2scan": {"lattice_angstrom": [[9.228, 5.328, 0.0], [-9.228, 5.328, 0.0], [0.0, 0.0, 45.473]], "sites_fractional": [["Si", 0.9985, 0.5004, 0.601], ["Si", 0.1587, 0.8299, 0.6022], ["Si", 0.0058, 0.008, 0.6036], ["Si", 0.1675, 0.3351, 0.6014], ["Si", 0.3251, 0.6606, 0.6026], ["Si", 0.3328, 0.1689, 0.6012], ["Si", 0.4998, 0.5059, 0.6036], ["Si", 0.6756, 0.8364, 0.6023], ["Si", 0.4914, 0.9959, 0.6057], ["Si", 0.6654, 0.3333, 0.6018], ["Si", 0.8312, 0.6638, 0.6021], ["Si", 0.8297, 0.167, 0.6042], ["C", 0.1635, 0.6675, 0.5879], ["C", 0.3296, 0.9978, 0.5895], ["C", 0.1678, 0.1693, 0.5877], ["C", 0.3338, 0.5007, 0.5881], ["C", 0.5, 0.8323, 0.5918], ["C", 0.5003, 0.337, 0.5895], ["C", 0.667, 0.6669, 0.5886], ["C", 0.8377, 0.0064, 0.5892], ["C", 0.6605, 0.1626, 0.5904], ["C", 0.8322, 0.499, 0.5874], ["C", 0.9956, 0.8352, 0.5894], ["C", 0.9973, 0.3327, 0.5892], ["Si", 0.1659, 0.6667, 0.5469], ["Si", 0.3328, 0.9991, 0.5477], ["Si", 0.1665, 0.1669, 0.5469], ["Si", 0.3338, 0.5001, 0.5472], ["Si", 0.5, 0.8333, 0.5484], ["Si", 0.5001, 0.3345, 0.5476], ["Si", 0.6666, 0.6663, 0.5473], ["Si", 0.8349, 0.0018, 0.5476], ["Si", 0.6651, 0.1651, 0.5481], ["Si", 0.8333, 0.4999, 0.5467], ["Si", 0.9988, 0.8339, 0.5476], ["Si", 0.999, 0.3327, 0.5474], ["C", 0.1667, 0.5, 0.5336], ["C", 0.3333, 0.8333, 0.5336], ["C", 0.1667, 1.0, 0.5336], ["C", 0.3333, 0.3333, 0.5336], ["C", 0.5, 0.6667, 0.5336], ["C", 0.5, 0.1667, 0.5336], ["C", 0.6667, 0.5, 0.5336], ["C", 0.8333, 0.8333, 0.5336], ["C", 0.6667, 1.0, 0.5336], ["C", 0.8333, 0.3333, 0.5336], ["C", 0.0, 0.6667, 0.5336], ["C", 0.0, 0.1667, 0.5336], ["Si", 0.1667, 0.5, 0.4919], ["Si", 0.3333, 0.8333, 0.4919], ["Si", 0.1667, 1.0, 0.4919], ["Si", 0.3333, 0.3333, 0.4919], ["Si", 0.5, 0.6667, 0.4919], ["Si", 0.5, 0.1667, 0.4919], ["Si", 0.6667, 0.5, 0.4919], ["Si", 0.8333, 0.8333, 0.4919], ["Si", 0.6667, 1.0, 0.4919], ["Si", 0.8333, 0.3333, 0.4919], ["Si", 0.0, 0.6667, 0.4919], ["Si", 0.0, 0.1667, 0.4919], ["C", 0.1667, 0.6667, 0.478], ["C", 0.3333, 0.0, 0.478], ["C", 0.1667, 0.1667, 0.478], ["C", 0.3333, 0.5, 0.478], ["C", 0.5, 0.8333, 0.478], ["C", 0.5, 0.3333, 0.478], ["C", 0.6667, 0.6667, 0.478], ["C", 0.8333, 0.0, 0.478], ["C", 0.6667, 0.1667, 0.478], ["C", 0.8333, 0.5, 0.478], ["C", 0.0, 0.8333, 0.478], ["C", 0.0, 0.3333, 0.478], ["Si", 0.1667, 0.6667, 0.4365], ["Si", 0.3333, 0.0, 0.4365], ["Si", 0.1667, 0.1667, 0.4365], ["Si", 0.3333, 0.5, 0.4365], ["Si", 0.5, 0.8333, 0.4365], ["Si", 0.5, 0.3333, 0.4365], ["Si", 0.6667, 0.6667, 0.4365], ["Si", 0.8333, 0.0, 0.4365], ["Si", 0.6667, 0.1667, 0.4365], ["Si", 0.8333, 0.5, 0.4365], ["Si", 0.0, 0.8333, 0.4365], ["Si", 0.0, 0.3333, 0.4365], ["C", 1.0, 0.5, 0.4228], ["C", 0.1667, 0.8333, 0.4228], ["C", 0.0, 0.0, 0.4228], ["C", 0.1667, 0.3333, 0.4228], ["C", 0.3333, 0.6667, 0.4228], ["C", 0.3333, 0.1667, 0.4228], ["C", 0.5, 0.5, 0.4228], ["C", 0.6667, 0.8333, 0.4228], ["C", 0.5, 1.0, 0.4228], ["C", 0.6667, 0.3333, 0.4228], ["C", 0.8333, 0.6667, 0.4228], ["C", 0.8333, 0.1667, 0.4228], ["Si", 1.0, 0.5, 0.3812], ["Si", 0.1667, 0.8333, 0.3812], ["Si", 0.0, 0.0, 0.3812], ["Si", 0.1667, 0.3333, 0.3812], ["Si", 0.3333, 0.6667, 0.3812], ["Si", 0.3333, 0.1667, 0.3812], ["Si", 0.5, 0.5, 0.3812], ["Si", 0.6667, 0.8333, 0.3812], ["Si", 0.5, 1.0, 0.3812], ["Si", 0.6667, 0.3333, 0.3812], ["Si", 0.8333, 0.6667, 0.3812], ["Si", 0.8333, 0.1667, 0.3812], ["C", 0.1667, 0.6667, 0.3673], ["C", 0.3333, 0.0, 0.3673], ["C", 0.1667, 0.1667, 0.3673], ["C", 0.3333, 0.5, 0.3673], ["C", 0.5, 0.8333, 0.3673], ["C", 0.5, 0.3333, 0.3673], ["C", 0.6667, 0.6667, 0.3673], ["C", 0.8333, 0.0, 0.3673], ["C", 0.6667, 0.1667, 0.3673], ["C", 0.8333, 0.5, 0.3673], ["C", 0.0, 0.8333, 0.3673], ["C", 0.0, 0.3333, 0.3673], ["H", 0.1667, 0.6667, 0.3438], ["H", 0.3333, 0.0, 0.3438], ["H", 0.1667, 0.1667, 0.3438], ["H", 0.3333, 0.5, 0.3438], ["H", 0.5, 0.8333, 0.3438], ["H", 0.5, 0.3333, 0.3438], ["H", 0.6667, 0.6667, 0.3438], ["H", 0.8333, 0.0, 0.3438], ["H", 0.6667, 0.1667, 0.3438], ["H", 0.8333, 0.5, 0.3438], ["H", 0.0, 0.8333, 0.3438], ["H", 0.0, 0.3333, 0.3438], ["Si", 0.997, 0.4911, 0.0013], ["Si", 0.1691, 0.8297, 0.9989], ["Si", 0.9999, 0.9992, 0.9992], ["Si", 0.1669, 0.3331, 0.0014], ["Si", 0.332, 0.6646, 0.0002], ["Si", 0.3382, 0.1713, 0.999], ["Si", 0.5009, 0.5002, 0.0011], ["Si", 0.668, 0.834, 0.0007], ["Si", 0.5074, 0.0015, 0.9973], ["Si", 0.6639, 0.3361, 0.9992], ["Si", 0.8348, 0.669, 0.9998], ["Si", 0.8337, 0.164, 0.002], ["C", 0.164, 0.6621, 0.0137], ["C", 0.3366, 0.0001, 0.011], ["C", 0.1686, 0.1661, 0.0129], ["C", 0.3342, 0.5004, 0.0138], ["C", 0.4995, 0.8332, 0.0131], ["C", 0.5008, 0.334, 0.0151], ["C", 0.6682, 0.6669, 0.014], ["C", 0.8342, 0.9992, 0.0148], ["C", 0.6673, 0.169, 0.0127], ["C", 0.8337, 0.5001, 0.0127], ["C", 0.0039, 0.8335, 0.013], ["C", 1.0, 0.3307, 0.0158], ["Si", 0.1657, 0.6656, 0.0553], ["Si", 0.3342, 0.0001, 0.0542], ["Si", 0.167, 0.1662, 0.0549], ["Si", 0.3335, 0.5001, 0.0555], ["Si", 0.4998, 0.8336, 0.0549], ["Si", 0.5001, 0.3332, 0.0557], ["Si", 0.6671, 0.6667, 0.0554], ["Si", 0.8337, 0.9998, 0.0556], ["Si", 0.666, 0.1669, 0.0549], ["Si", 0.8331, 0.5, 0.0551], ["Si", 0.0009, 0.8334, 0.0549], ["Si", 1.0, 0.3329, 0.0564], ["C", 0.1667, 0.5, 0.0691], ["C", 0.3333, 0.8333, 0.0691], ["C", 0.1667, 1.0, 0.0691], ["C", 0.3333, 0.3333, 0.0691], ["C", 0.5, 0.6667, 0.0691], ["C", 0.5, 0.1667, 0.0691], ["C", 0.6667, 0.5, 0.0691], ["C", 0.8333, 0.8333, 0.0691], ["C", 0.6667, 1.0, 0.0691], ["C", 0.8333, 0.3333, 0.0691], ["C", 0.0, 0.6667, 0.0691], ["C", 0.0, 0.1667, 0.0691], ["Si", 0.1667, 0.5, 0.1107], ["Si", 0.3333, 0.8333, 0.1107], ["Si", 0.1667, 1.0, 0.1107], ["Si", 0.3333, 0.3333, 0.1107], ["Si", 0.5, 0.6667, 0.1107], ["Si", 0.5, 0.1667, 0.1107], ["Si", 0.6667, 0.5, 0.1107], ["Si", 0.8333, 0.8333, 0.1107], ["Si", 0.6667, 1.0, 0.1107], ["Si", 0.8333, 0.3333, 0.1107], ["Si", 0.0, 0.6667, 0.1107], ["Si", 0.0, 0.1667, 0.1107], ["C", 0.1667, 0.6667, 0.1246], ["C", 0.3333, 0.0, 0.1246], ["C", 0.1667, 0.1667, 0.1246], ["C", 0.3333, 0.5, 0.1246], ["C", 0.5, 0.8333, 0.1246], ["C", 0.5, 0.3333, 0.1246], ["C", 0.6667, 0.6667, 0.1246], ["C", 0.8333, 0.0, 0.1246], ["C", 0.6667, 0.1667, 0.1246], ["C", 0.8333, 0.5, 0.1246], ["C", 0.0, 0.8333, 0.1246], ["C", 0.0, 0.3333, 0.1246], ["Si", 0.1667, 0.6667, 0.1661], ["Si", 0.3333, 0.0, 0.1661], ["Si", 0.1667, 0.1667, 0.1661], ["Si", 0.3333, 0.5, 0.1661], ["Si", 0.5, 0.8333, 0.1661], ["Si", 0.5, 0.3333, 0.1661], ["Si", 0.6667, 0.6667, 0.1661], ["Si", 0.8333, 0.0, 0.1661], ["Si", 0.6667, 0.1667, 0.1661], ["Si", 0.8333, 0.5, 0.1661], ["Si", 0.0, 0.8333, 0.1661], ["Si", 0.0, 0.3333, 0.1661], ["C", 1.0, 0.5, 0.1798], ["C", 0.1667, 0.8333, 0.1798], ["C", 0.0, 0.0, 0.1798], ["C", 0.1667, 0.3333, 0.1798], ["C", 0.3333, 0.6667, 0.1798], ["C", 0.3333, 0.1667, 0.1798], ["C", 0.5, 0.5, 0.1798], ["C", 0.6667, 0.8333, 0.1798], ["C", 0.5, 1.0, 0.1798], ["C", 0.6667, 0.3333, 0.1798], ["C", 0.8333, 0.6667, 0.1798], ["C", 0.8333, 0.1667, 0.1798], ["Si", 1.0, 0.5, 0.2215], ["Si", 0.1667, 0.8333, 0.2215], ["Si", 0.0, 0.0, 0.2215], ["Si", 0.1667, 0.3333, 0.2215], ["Si", 0.3333, 0.6667, 0.2215], ["Si", 0.3333, 0.1667, 0.2215], ["Si", 0.5, 0.5, 0.2215], ["Si", 0.6667, 0.8333, 0.2215], ["Si", 0.5, 1.0, 0.2215], ["Si", 0.6667, 0.3333, 0.2215], ["Si", 0.8333, 0.6667, 0.2215], ["Si", 0.8333, 0.1667, 0.2215], ["C", 0.1667, 0.6667, 0.2354], ["C", 0.3333, 0.0, 0.2354], ["C", 0.1667, 0.1667, 0.2354], ["C", 0.3333, 0.5, 0.2354], ["C", 0.5, 0.8333, 0.2354], ["C", 0.5, 0.3333, 0.2354], ["C", 0.6667, 0.6667, 0.2354], ["C", 0.8333, 0.0, 0.2354], ["C", 0.6667, 0.1667, 0.2354], ["C", 0.8333, 0.5, 0.2354], ["C", 0.0, 0.8333, 0.2354], ["C", 0.0, 0.3333, 0.2354], ["H", 0.1667, 0.6667, 0.2589], ["H", 0.3333, 0.0, 0.2589], ["H", 0.1667, 0.1667, 0.2589], ["H", 0.3333, 0.5, 0.2589], ["H", 0.5, 0.8333, 0.2589], ["H", 0.5, 0.3333, 0.2589], ["H", 0.6667, 0.6667, 0.2589], ["H", 0.8333, 0.0, 0.2589], ["H", 0.6667, 0.1667, 0.2589], ["H", 0.8333, 0.5, 0.2589], ["H", 0.0, 0.8333, 0.2589], ["H", 0.0, 0.3333, 0.2589], ["Zr", 0.7532, 0.6527, 0.7679], ["O", 0.8191, 0.4384, 0.9047], ["O", 0.494, 0.3706, 0.9142], ["O", 0.5245, 0.815, 0.6685], ["Si", 0.2402, 0.8383, 0.79], ["Si", 0.099, 0.3572, 0.7962], ["O", 0.023, 0.4392, 0.8729], ["O", 0.5347, 0.0081, 0.9616], ["Zr", 0.3576, 0.1655, 0.8918], ["O", 0.1679, 0.3376, 0.637], ["O", 0.4779, 0.1086, 0.9143], ["O", 0.1296, 0.721, 0.7662], ["O", 0.2416, 0.2389, 0.6837], ["O", 0.9927, 0.2995, 0.6846], ["Si", 0.0608, 0.179, 0.899], ["O", 0.3026, 0.496, 0.877], ["O", 0.0944, 0.4555, 0.7698], ["O", 0.5745, 0.6665, 0.7738], ["O", 0.041, 0.0363, 0.6398], ["Si", 0.5225, 0.9941, 0.9254], ["O", 0.1457, 0.3365, 0.9658], ["O", 0.9779, 0.4528, 0.9638], ["O", 0.7156, 0.1998, 0.6931], ["O", 0.9179, 0.8427, 0.7637], ["O", 0.5341, 0.0197, 0.8545], ["O", 0.2253, 0.3188, 0.7887], ["O", 0.1614, 0.4508, 0.8259], ["Si", 0.8281, 0.4901, 0.6507], ["O", 0.1927, 0.9904, 0.6799], ["Si", 0.5813, 0.1811, 0.8424], ["Si", 0.004, 0.8887, 0.8833], ["O", 0.8983, 0.8108, 0.8559], ["O", 0.0044, 0.7364, 0.6938], ["O", 0.3158, 0.6604, 0.9644], ["Zr", 0.5211, 0.6003, 0.8827], ["O", 0.5965, 0.1814, 0.8068], ["O", 0.8166, 0.1634, 0.6402], ["Si", 0.9945, 0.3071, 0.9516], ["O", 0.7424, 0.2883, 0.8551], ["O", 0.6548, 0.6949, 0.9149], ["O", 0.6104, 0.1729, 0.7482], ["O", 0.8385, 0.6746, 0.9633], ["O", 0.6779, 0.8392, 0.9654], ["O", 0.5257, 0.4336, 0.6918], ["Si", 0.0408, 0.9536, 0.7862], ["Si", 0.5126, 0.5586, 0.6747], ["O", 0.9909, 0.2604, 0.9181], ["O", 0.0679, 0.5582, 0.7198], ["Si", 0.2847, 0.2431, 0.7667], ["O", 0.9358, 0.2225, 0.8022], ["O", 0.8509, 0.1748, 0.9661], ["O", 0.1739, 0.977, 0.8786], ["O", 0.6856, 0.35, 0.6377], ["O", 0.6637, 0.7039, 0.6855], ["O", 0.799, 0.6332, 0.808], ["Si", 0.6902, 0.8524, 0.6701], ["O", 0.9864, 0.9873, 0.9639], ["Zr", 0.8192, 0.8436, 0.937], ["Zr", 0.1726, 0.4731, 0.6671], ["Si", 0.5017, 0.3525, 0.9489], ["O", 0.9559, 0.9988, 0.8095], ["Zr", 0.9293, 0.5916, 0.9319], ["O", 0.3827, 0.8348, 0.9201], ["O", 0.3849, 0.9739, 0.7737], ["O", 0.8336, 0.4747, 0.6853], ["O", 0.4621, 0.2217, 0.8534], ["O", 0.7978, 0.0057, 0.6856], ["O", 0.6896, 0.9601, 0.7936], ["O", 0.4646, 0.9876, 0.6421], ["O", 0.829, 0.634, 0.638], ["Si", 0.837, 0.053, 0.8129], ["Si", 0.1639, 0.6032, 0.7506], ["O", 0.9528, 0.7717, 0.9108], ["Zr", 0.492, 0.7918, 0.7798], ["Si", 0.5718, 0.142, 0.7132], ["Si", 0.8351, 0.1714, 0.6762], ["O", 0.4841, 0.9731, 0.7044], ["O", 0.5612, 0.7873, 0.8651], ["Si", 0.8688, 0.4285, 0.871], ["O", 0.7291, 0.8483, 0.6363], ["O", 0.2627, 0.7808, 0.68], ["Si", 0.6367, 0.9601, 0.8677], ["O", 0.824, 0.563, 0.7379], ["O", 0.3664, 0.2021, 0.9635], ["O", 0.3277, 0.7693, 0.8066], ["O", 0.1757, 0.8071, 0.9625], ["O", 0.1391, 0.8979, 0.8042], ["O", 0.6528, 0.0012, 0.9042], ["O", 0.1212, 0.6256, 0.9212], ["Si", 0.1412, 0.8257, 0.6727], ["O", 0.3282, 0.172, 0.6368], ["O", 0.4985, 0.4877, 0.9654], ["Si", 0.9304, 0.583, 0.7114], ["Si", 0.4329, 0.8932, 0.6728], ["O", 0.284, 0.6298, 0.6368], ["Si", 0.5063, 0.1459, 0.7766], ["Si", 0.192, 0.1128, 0.6591], ["O", 0.1292, 0.8109, 0.6374], ["Si", 0.3844, 0.2942, 0.7048], ["O", 0.899, 0.573, 0.8541], ["O", 0.3299, 0.3251, 0.7356], ["O", 0.9791, 0.4949, 0.6381], ["O", 0.6496, 0.3543, 0.963], ["O", 0.0829, 0.2376, 0.8655], ["O", 0.7856, 0.0369, 0.8478], ["Si", 0.806, 0.6452, 0.8433], ["O", 0.4504, 0.1882, 0.7081], ["O", 0.6427, 0.5635, 0.8557], ["O", 0.3384, 0.6841, 0.7482], ["O", 0.2101, 0.2053, 0.9117], ["Si", 0.1491, 0.413, 0.8604], ["O", 0.4308, 0.2452, 0.778], ["O", 0.9464, 0.9978, 0.899], ["Si", 0.2533, 0.7336, 0.9417], ["O", 0.36, 0.5392, 0.6864], ["O", 0.1548, 0.0781, 0.7641], ["O", 0.5069, 0.5291, 0.6393]]}, "definitions": "The barrier for holes is the channel's valence edge less the insulator's, and that for electrons is the insulator's conduction edge less the channel's. By our own rule, the glass's valence edge passes over one filled level for every 20 anions, which in oxides usually puts it 0.2 to 0.7 eV under the highest, and with nitrogen can put it further. Its conduction edge passes over up to as many empty levels that are spread over fewer than ten atoms.", "run_times": ["r²SCAN and HSE06 on the channel's crystal (8 atoms): 8 s on 16 vCPUs (Intel Xeon).", "melt, quench and vibrations of the glass with PET-MAD, 6 runs (105 atoms): 2,096 to 2,919 s each on 4 vCPUs (AMD EPYC).", "r²SCAN relaxation of the glass in the DFT code, 6 runs (105 atoms): 147 to 298 s each on 16 vCPUs (AMD EPYC, Intel Xeon).", "levels of the glass in the DFT code, once with HSE06 and twice with dielectric-dependent PBE0, 6 runs (105 atoms): 172 to 448 s each on 16 vCPUs (AMD EPYC, Intel Xeon).", "melt and quench of the insulator on the channel with PET-MAD, 10 runs (285 atoms): 717 to 1,153 s each on 16 vCPUs (AMD EPYC, Intel Xeon).", "r²SCAN relaxation of the stack in the DFT code, 10 runs (381 atoms): 196 to 439 s each on 16 vCPUs (Intel Xeon)."]}